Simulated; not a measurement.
{"formula": "BaEu(OH)2Cl2", "space_group": "P3m1", "property": "magnetic ground state among collinear orders", "method": {"name": "r²SCAN", "program": "dft", "known_error": "On compounds whose moments are Eu's in our tests, it told rightly whether a magnet has a net moment or is an antiferromagnet in 40 of 65, gave a net moment to 25 of the 51 antiferromagnets, and gave moments to all 6 that have no magnetic order. Its competing phases and elements may have used any of our builds. Put on one zero, their energies agreed within 0.13 meV per atom in nine of ten, but about one magnetic run in fifty ended in another state."}, "notes": ["The moments are spins alone, and a site's is that within a sphere whose radius is about 0.4 of its atom's shortest bond.", "r²SCAN can make the volume of a compound of divalent Eu 5% too small.", "Going by its formulas, the lowest mixture of competing phases holds more trivalent Eu than the crystal does. r²SCAN binds that ion too weakly, and so puts the crystal too low against that mixture, by up to about 40 meV per atom.", "r²SCAN puts europium's filled 4f states too high, so the real gap may be much wider than r²SCAN's."], "caution": "Some of these results are doubtful; see the notes after them.", "values": {"magnetic_order": "ferromagnetic", "kind_of_order_is_decided_in_this_method": false, "net_moment_μB_per_formula_unit": 7.0, "magnetisation_T": 0.51, "site_moments_μB": {"Eu": 6.77}, "list_of_orders": [{"order": "parallel spins", "energy_meV_per_magnetic_atom": 0}, {"order": "spins opposed in none of the Eu–Eu pairs at 4.28 Å, none at 7.41 Å and all at 10.07 Å", "energy_meV_per_magnetic_atom": 0.0}, {"order": "spins opposed in 2/3 of the Eu–Eu pairs at 4.28 Å, 1/3 at 7.41 Å and all at 10.07 Å", "energy_meV_per_magnetic_atom": 2.9}, {"order": "spins opposed in 2/3 of the Eu–Eu pairs at 4.28 Å, 2/3 at 7.41 Å and all at 10.07 Å", "energy_meV_per_magnetic_atom": 2.9}]}, "structure": {"cell": {"a": 4.28, "c": 10.07}, "sites": [["Ba", "1a", 0, 0, 0], ["Eu", "1b", "1/3", "2/3", 0.4994], ["O", "1c", "2/3", "1/3", 0.0762], ["O", "1c", "2/3", "1/3", 0.5573], ["H", "1c", "2/3", "1/3", 0.1722], ["H", "1c", "2/3", "1/3", 0.6532], ["Cl", "1a", 0, 0, 0.3207], ["Cl", "1b", "1/3", "2/3", 0.798]], "relaxed_in": "r²SCAN", "starting_structure": "a calculated one from the Open Quantum Materials Database"}, "ground_state": {"method": "r²SCAN", "program": "dft", "energy_above_hull_meV_per_atom": 38}, "notes_on_the_results": {"notes": ["By their coarse meshes of k-points, the list's energies can be several meV off.", "The magnetic order is undecided, since the lowest states are too close to rank with confidence. One of them has opposed spins and no net moment, and the values are for another.", "This is the lowest state found from five collinear starts. The list's distances and energies, per Eu, are from rougher runs with fewer k-points, on the structure relaxed from parallel spins. With the full k-points, and relaxed only where that promised a gain, the best other state lies within 0.1 meV per Eu of it. The gap depends on the order: in r²SCAN and on the same k-points, another state, with opposed spins and no net moment, has a gap that is 0.07 eV wider. The list leaves out further states, from +2.9 up."]}}